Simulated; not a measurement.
{"formula": "SrYIn2", "space_group": "P4/mmm", "property": "electric field gradients and quadrupole couplings", "method": {"name": "r²SCAN", "program": "dft", "known_error": "In our tests on 74 crystals, 83 quadrupole couplings of various elements lay typically 10% from the measured ones, and within 25% four times in five, though small ones can be far off."}, "notes": ["The gradients are for atoms at rest. Vzz is the tensor's principal value of largest size. A coupling is the size of eQVzz/h, for the isotope's tabulated quadrupole moment Q (Stone, IAEA, INDC(NDS)-0833, 2021).", "Spin–orbit coupling is left out, which can move the gradients at and beside In. In our tests it moved some heavy elements' by next to nothing, and Bi's in Bi₂Se₃ by over half."], "caution": "Some of these results are doubtful; see the notes after them.", "structure": {"cell": {"a": 3.903, "c": 7.805}, "sites": [["Sr", "1a", 0, 0, 0], ["Y", "1b", 0, 0, 0.5], ["In", "2h", 0.5, 0.5, 0.2788]], "relaxed_in": "r²SCAN", "starting_structure": "a calculated one from the Alexandria database"}, "values": {"sites": {"Sr": {"Vzz_1e21_V_per_m2": -2.24, "asymmetry": 0.0, "isotope": "87Sr", "quadrupole_coupling_size_MHz": 16.5, "highest_NQR_line_MHz": 2.75}, "Y": {"Vzz_1e21_V_per_m2": 4.53, "asymmetry": 0.0}, "In": {"Vzz_1e21_V_per_m2": 1.38, "asymmetry": 0.0, "Vzz_axis": "along c (towards a neighbouring In)", "isotope": "115In", "quadrupole_coupling_size_MHz": 25.8, "highest_NQR_line_MHz": 4.3}}}, "ground_state": {"method": "r²SCAN", "program": "dft", "energy_above_hull_meV_per_atom": 18, "magnetic_order": "none"}, "notes_on_the_results": {"notes": ["By Löwdin's projections, In's p orbital along the axis of Vzz holds 0.74 electrons, and the two across it 0.76 each on average. These counts move charge from anions to cations, so they compare only between sites with like neighbours, and to about 0.03 electron. In our tests an imbalance of under 0.2 electron followed the gradient poorly.", "At Sr and Y, a coarser mesh of k-points may change the gradient by up to a quarter, or by 0.04 × 10²¹ V/m² where it is small."]}, "run_times": {"this_property": ["r²SCAN single point with electric field gradients (4 atoms, 8,000 k-points): 12 s on 16 vCPUs (AMD EPYC).", "r²SCAN single point with electric field gradients (4 atoms, 3,150 k-points): 16 s on 4 vCPUs (AMD EPYC).", "r²SCAN single point (4 atoms, 1,728 k-points): 16 s on 4 vCPUs (AMD EPYC).", "Together these used 5.3 vCPU-minutes."]}}